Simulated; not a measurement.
{"step": "CO2* → CO* + O*", "covered_by": "O*, 6 in the cell, or 6.0 a nm²", "face": "Rh(111)", "about": "Part of a network of reactions for the thermal atomic layer deposition of Rh on itself. The slab was cut from the crystal at rev-vdW-DF2's lattice (a = 3.811 Å), and is 6.6 Å thick, with its lowest 50% of atoms held. In rev-vdW-DF2's tests of this slab with Cl, CO and an adatom, a finer k-mesh than the energies' moved an energy of adsorption by up to 0.01 eV (0.6%), a wider cell (where the site was the same) by 0.04 eV (2.1%), and more held layers by 0.06 eV (3.0%), where the percentages are of those energies' mean size. The clean slab has no moment in rev-vdW-DF2, but r²SCAN+rVV10 has a magnetic state that is 3 meV an atom lower, which isn't used.", "method": "Plane-wave PAW DFT in our DFT code. rev-vdW-DF2 made the structures and vibrations, from starts that learned potentials proposed, and r²SCAN+rVV10, optB88-vdW and RPBE are single points on those structures. optB88-vdW is close kin to rev-vdW-DF2, so their agreement shows little. RPBE has no dispersion, so it binds large fragments too weakly, to the slab and to each other. A star marks what is adsorbed. Energies are electronic, with no zero-point energy unless they say so. PET-MAD ran with D3 dispersion. The slab is Rh64, with its lowest 32 atoms held, in a cell of 1.01 nm² by 22.5 Å, with a dipole correction. Its k-mesh is 2×2 shifted for structures and 3×3 shifted for energies, which are extrapolated from a Gaussian smearing of 0.2 eV. Each energy had a search for lower electronic states. rev-vdW-DF2's also tested for a magnet, and the other methods have spin only where it found one. In a bond or a structure the slab's atoms are marked (s) and the layer's (l), and z is from the slab's highest atom under the layer alone. Atoms count as bonded within 1.22 times the sum of their covalent radii plus 0.1 Å, and hollows of different stacking aren't told apart. Wavenumbers are with the slab held still, so by the reduced mass the stretch of a bond to one of its atoms is too low, by up to about half where that atom is much the lighter. The layer is held still too, so the stretch of a heavy atom's bond to one of its light atoms can be several times too low. The layer's copies are spectators, and whatever the equation names is added to them. Every structure has that same count, which stay whole on the slab but are arranged anew, and its energy is taken against the layer alone, as its own search arranged it, which needn't be the lowest way. What is added can squeeze the spectators into the rest of a small cell, which can cost more than on a wide face at this coverage. Only a metal atom that is added, bare or in a complex, may bond to spectators, and not if one of its ligands is their like. Any other bond to one counts as another species, and so as another step. Whether such a layer would form, or last at a process's temperature, isn't tested here. Each reactant and product is at its lowest found, in a cell of its own with the whole layer.", "the_layer_alone_in_rev-vdW-DF2": {"copies_by_their_bonds": {"O to 3 Rh": 6}}, "search": "The learned potential PET-MAD began 18 scans and 40 guesses with the bonds half made, tried tops in 64 further arrangements of the spectators, and refined the lowest. DFT tried 3 of its lowest paths, and a lower one may exist. Moves between sites, of the spectators too, are taken to be faster than the step.", "known_errors": ["Against 15 barriers of small molecules on Ru, Rh, Ir and NiAl, derived from measurements (three are those of functionals that match molecular beams, one of them RPBE), the mean absolute error was 0.41 eV (46% of the mean size) in rev-vdW-DF2, 0.50 (55%) in r²SCAN+rVV10, 0.35 (39%) in optB88-vdW and 0.16 (18%) in RPBE. On average rev-vdW-DF2 put the 7 from the gas 0.56 eV (77%) too low, the 5 splittings on the surface 0.29 eV (31%) too low and the 3 recombinations 0.28 eV (22%) too high. In rev-vdW-DF2, 29 differences between them of over 0.2 eV (0.87 on average) were 58% off, and 86% had the right sign. So rev-vdW-DF2 missed our pass mark (0.2 eV and 25%, with differences under 50% off and 85% right in sign). RPBE met it. Trends between faces are barely tested. No measured case had a halogen, a precursor or a large ligand, or was on Mo or a silicide.", "That check is of clean faces. Among spectators only two values were checked, water's binding among O on Ru and CO's barrier to burning among O on Rh (with 0.44 of a layer, against the measured 0.5), and the mean absolute error was 0.18 eV (20% of the mean size) in rev-vdW-DF2, 0.33 (37%) in r²SCAN+rVV10, 0.18 (21%) in optB88-vdW and 0.27 (30%) in RPBE. These are too few for a pass.", "A lower arrangement may exist. A fragment that is no step's reactant has seldom had such a start.", "Of 161 random states and tops on covered faces, a search twice as long from another seed found one lower by over 0.1 eV for 29 (18%), by 1.12 eV at most, and only a higher one for 25. It found one for 1 of the 2 that had none.", "In 14 random cases with no spin in the narrower cells, VASP's r²SCAN+rVV10 gave the saddles' heights over their two ends within 0.008 eV of this program's on average (1.0% of their mean size), and 0.04 eV at worst."], "outcome": "The top is a saddle that was converged on DFT's forces, with a negative curvature along its mode. DFT relaxations from its two sides gave the structures before and after it. Those could stop at 0.05 eV/Å, so either may be a shelf and no true minimum.", "top_above_the_reactants_eV": {"covered": {"rev-vdW-DF2": 1.33, "r²SCAN+rVV10": 1.32, "optB88-vdW": 1.39, "RPBE": 1.78, "range": "0.46 eV, 32% of their mean size (0.07 eV without RPBE)"}, "clean": {"rev-vdW-DF2": 0.49, "r²SCAN+rVV10": 0.42, "optB88-vdW": 0.53, "RPBE": 0.98}}, "top_above_the_free_molecule_eV": {"covered": {"rev-vdW-DF2": 1.04, "r²SCAN+rVV10": 0.88, "optB88-vdW": 1.04, "RPBE": 1.94, "range": "1.06 eV, 87% of their mean size (0.16 eV without RPBE)", "signs": "agree"}, "clean": {"rev-vdW-DF2": 0.31, "r²SCAN+rVV10": 0.15, "optB88-vdW": 0.3, "RPBE": 1.08}}, "top_above_the_products_eV": {"covered": {"rev-vdW-DF2": 1.41, "r²SCAN+rVV10": 1.55, "optB88-vdW": 1.41, "RPBE": 1.42, "range": "0.14 eV, 10% of their mean size (0.14 eV without RPBE)"}, "clean": {"rev-vdW-DF2": 1.43, "r²SCAN+rVV10": 1.54, "optB88-vdW": 1.39, "RPBE": 1.36}}, "reaction_energy_eV": {"covered": {"rev-vdW-DF2": -0.09, "r²SCAN+rVV10": -0.23, "optB88-vdW": -0.01, "RPBE": 0.36, "range": "0.59 eV, 342% of their mean size (0.22 eV without RPBE)", "signs": "differ, but only by RPBE's"}, "clean": {"rev-vdW-DF2": -0.95, "r²SCAN+rVV10": -1.12, "optB88-vdW": -0.86, "RPBE": -0.38}}, "rise_of_the_top_from_the_clean_face_eV": {"rev-vdW-DF2": 0.73, "r²SCAN+rVV10": 0.73, "optB88-vdW": 0.74, "RPBE": 0.86, "range": "0.13 eV, 17% of their mean size (0.01 eV without RPBE)", "signs": "agree"}, "rates": {"about": "By transition-state theory, at kT/h over the highest in free energy of the top and the two sides, with no tunnelling, diffusion or count of equivalent paths. Where two fragments meet, a constant is per site, and is to be multiplied by both coverages. The adsorbate's atoms vibrate harmonically on a rigid slab, with imaginary modes and those under 50 cm⁻¹ raised to that, which understates the entropy of what is loosely bound. They leave out the layer's own vibrations and the entropy of its arrangements.", "°C": [200, 300, 400], "forward": {"rev-vdW-DF2_zero_point_change_to_the_top_eV": -0.06, "rev-vdW-DF2_prefactor_over_the_top_at_300_°C_per_s": "1.5e+11", "log10_rate_constant_per_s": {"rev-vdW-DF2": [-2.3, 0.0, 1.7], "r²SCAN+rVV10": [-2.2, 0.1, 1.8], "optB88-vdW": [-3.0, -0.5, 1.2], "RPBE": [-7.1, -3.9, -1.7], "range": [4.9, 4.0, 3.5], "range_without_RPBE": [0.8, 0.6, 0.6]}}, "backward": {"rev-vdW-DF2_zero_point_change_to_the_top_eV": -0.03, "rev-vdW-DF2_prefactor_over_the_top_at_300_°C_per_s": "4.9e+12", "log10_rate_constant_per_s": {"rev-vdW-DF2": [-2.1, 0.5, 2.4], "r²SCAN+rVV10": [-3.5, -0.6, 1.4], "optB88-vdW": [-2.0, 0.6, 2.4], "RPBE": [-2.1, 0.5, 2.4], "range": [1.5, 1.2, 1.0], "range_without_RPBE": [1.5, 1.2, 1.0]}}, "from_the_gas": {"about": "Of an ideal gas that is trapped at every collision, and then either leaves or takes this step, on 15 sites a nm². It assumes a free way to where the path begins, which may be a ready hole in the layer, so the real chance may be orders of magnitude lower.", "collisions_per_site_and_s_at_10_Pa": [12000.0, 11000.0, 10000.0], "log10_chance_per_collision_if_the_way_in_is_free": {"rev-vdW-DF2": [-14.1, -12.1, -10.6], "r²SCAN+rVV10": [-12.3, -10.6, -9.4], "optB88-vdW": [-14.0, -12.0, -10.6], "RPBE": [-23.6, -20.0, -17.4], "range": [11.3, 9.4, 8.0], "range_without_RPBE": [1.8, 1.5, 1.2]}}}, "in_rev-vdW-DF2": {"apart": {"CO2*": "no bond to the slab", "CO*": "C to 1 Rh", "O*": "O to 3 Rh"}, "along_the_path": {"before": {"eV_against_the_top_on_the_structures_mesh": -0.86, "parting_O1–C2_Å": 1.27, "bonded": "O to 1 Rh; C to 1 Rh"}, "top": {"eV_against_the_top_on_the_structures_mesh": 0.0, "parting_O1–C2_Å": 1.85, "bonded": "O to 2 Rh; C to 1 Rh"}, "after": {"eV_against_the_top_on_the_structures_mesh": -0.84, "parting_O1–C2_Å": 3.15, "bonded": "O to 3 Rh; C to 1 Rh"}}, "at_the_top": {"bonds_to_the_slab_Å": {"O1–Rh(s)": [1.99, 2.03], "C2–Rh(s)": [1.93]}, "own_bonds_Å": {"C2–O3": 1.16}, "bader_charge_e": -0.63, "bader_charges_e": {"O1": -0.68, "C2": 1.12, "O3": -1.07}, "work_function_eV": {"the_layer_alone": 6.18, "with_it": 6.48}, "wavenumbers_cm-1": "361i 64 141 293 315 409 450 580 1941", "to_the_nearest_spectators_Å": ["C2–O(l) 3.07", "O1–O(l) 3.34", "C2–O(l) 3.47"], "structure_Å": "O1 0.00 0.00 1.46; C2 -1.60 0.89 1.77; O3 -1.79 1.07 2.90; Rh(s) -0.60 -1.32 0.04; Rh(s) 0.67 0.93 -0.17; Rh(s) -2.03 0.99 -0.11; O(l) -2.09 -2.08 1.15; O(l) 3.27 -0.52 1.07; O(l) -4.64 2.45 1.14"}}, "notes": ["In RPBE the reactant lies above the free molecule at this structure, so barriers and rates from that state mean little there."], "run_times": ["a search for a fragment's layers with the learned potential PET-MAD (84 atoms): 712 s on 16 vCPUs (AMD EPYC).", "anneals by molecular dynamics, and relaxations with a learned potential, and not DFT (70 atoms): 103 s on one shared H100.", "relaxations with a learned potential, and not DFT (70 atoms): 1 s on one shared H100.", "rev-vdW-DF2 relaxation of a slab in our DFT code, 4 runs (70 atoms): 34 to 56 s each on 16 vCPUs (AMD EPYC).", "rev-vdW-DF2 single point on a slab in our DFT code, with a search for lower electronic states, 3 runs (70 to 73 atoms): 15 to 224 s each on 16 vCPUs (AMD EPYC).", "a search for a fragment's poses with the learned potential PET-MAD (67 atoms): 192 s on 16 vCPUs (AMD EPYC).", "a search for a step's saddles with the learned potential PET-MAD, 2 runs (67 to 73 atoms): 517 to 676 s each on 16 vCPUs (AMD EPYC).", "a search for a fragment's poses among spectators with the learned potential PET-MAD (73 atoms): 188 s on 16 vCPUs (AMD EPYC).", "rev-vdW-DF2 search for a saddle and its ends in our DFT code, with the learned potential PET-MAD choosing the steps (73 atoms): 536 s on 16 vCPUs (AMD EPYC).", "r²SCAN+rVV10 single point on a slab in our DFT code, with a search for lower electronic states, 2 runs (70 to 73 atoms): 133 to 150 s each on 16 vCPUs (AMD EPYC).", "optB88-vdW single point on a slab in our DFT code, with a search for lower electronic states, 2 runs (70 to 73 atoms): 47 to 65 s each on 16 vCPUs (AMD EPYC, Intel Xeon).", "RPBE single point on a slab in our DFT code, with a search for lower electronic states, 2 runs (70 to 73 atoms): 28 to 32 s each on 16 vCPUs (AMD EPYC).", "rev-vdW-DF2 force constants of an adsorbate by finite differences in our DFT code (73 atoms): 210 s on 16 vCPUs (AMD EPYC)."]}